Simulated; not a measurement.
{"formula": "MgCdSn2As4", "space_group": "I-4", "property": "point defect", "of": {"defect": "Al on Mg's site"}, "method": {"name": "r²SCAN+rVV10 supercell at one k-point, searched from several starting structures in PBEsol, corrected for its size, and set against HSE06's band edges", "program": "VASP 6.6.1, with our DFT code for the band edges and the permittivity, and pydefect 0.10.1 for the correction", "known_error": "Twenty donors' levels were 0.15 eV from measured ones on average, but the seven deeper than 0.1 eV were 0.4 off and the worst 1.4; formation energies were 0.5 eV off for Schottky and Frenkel pairs, nearly all in halides, and a like calculation of neutral oxygen vacancies was 0.8 eV off."}, "notes": ["Charges from +1 to −1 were calculated, in a supercell of 48 atoms whose images lie 11.3 Å apart. There, at one mean-value k-point, away from Γ, VASP relaxed eleven defect structures with PBEsol, and then, with r²SCAN+rVV10, the best at each charge that the defect held. A relaxation stops, often at its first step in the second functional, once it is predicted to gain under 4 meV more in the first or 8 meV in the second, and that gain is counted. One that runs out of steps may have up to 50 meV left. The size correction (after Kumagai and Oba) uses a static permittivity of 13.8 to 14.3 by axis.", "Only the nearest neighbours are listed, so longer bonds may be left out."], "caution": "Some of these results are doubtful; see the notes after them.", "structure": {"cell": {"a": 6.094, "c": 11.909}, "sites": [["Mg", "2a", 0, 0, 0], ["Cd", "2c", 0, 0.5, 0.25], ["Sn", "2b", 0, 0, 0.5], ["Sn", "2d", 0, 0.5, 0.75], ["As", "8g", 0.2469, 0.2521, 0.8765]], "relaxed_in": "r²SCAN+rVV10", "starting_structure": "a calculated one from the Open Quantum Materials Database"}, "values": {"host_band_gap_eV": 0.84, "stable_charges": [1, 0], "further_charges_may_be_stable": true, "transition_levels": [{"charges": "+1/0", "above_valence_band_eV": 0.83, "below_conduction_band_eV": 0.01, "kind": "shallow donor"}], "formation_energy_with_fermi_level_at_valence_band_top_eV": {"+1": -0.39, "0": 0.44}, "formation_energy_with_fermi_level_in_mid_gap_eV": 0.03, "growth_for_these_energies": {"favours_the_defect": "most", "chemical_potentials_from_elements_at_0_K_eV": {"Al": -1.11, "Mg": -1.32}, "in_equilibrium_with": ["solid MgSnAs₂ from the Materials Project", "solid AlAs from the Materials Project", "solid SnAs from the Materials Project"]}}, "ground_state": {"method": "r²SCAN+rVV10", "program": "our DFT code", "energy_above_hull_meV_per_atom": 0, "magnetic_order": "none"}, "notes_on_the_results": {"notes": ["Aligned by the mean electrostatic potential, HSE06's valence-band top lies 0.16 eV below r²SCAN+rVV10's, and its conduction-band bottom 0.15 eV above r²SCAN+rVV10's, whose gap is 0.53 eV with the supercell's settings. These values leave out spin–orbit coupling, which narrows the ground state's gap by 0.08 eV. Unless it is said below, a deep level stays put while those edges move, so its depth changes by that edge's shift.", "The level (+1/0) is shallow: no deeper state of its electron was found by a search that began in PBEsol, and a hydrogen-like model with a calculated band mass of 0.077 free-electron masses binds it by under 0.01 eV.", "At a charge of +1, it has 4 As at 2.50 Å, where Mg had 4 As at 2.61 Å.", "At a charge of −1 the extra electrons spread widely from each of the search's usual starting structures that settled in PBEsol, whose conduction band lies too low. So four distorted starting structures were relaxed again at a k-point where that band lies 0.30 eV higher. None gave a settled structure with those electrons localised in the gap. A DX centre isn't ruled out.", "With the Fermi level at the valence-band top, the formation energy is 2.83 eV at a charge of −1. By these runs that charge is never stable, and in a larger cell the defect may not keep it.", "With the Fermi level less than 0.39 eV above the valence-band top its energy is below zero, so it would form until it had pushed the Fermi level back.", "The remaining notes are on the crystal's structure and ground state.", "At its size, the gap in r²SCAN+rVV10 is typically 20 to 40% too narrow, by our tests, and can be under half the real one."]}, "run_times": {"this_property": ["Our DFT code, r²SCAN single point, 2 runs (8 atoms): 11 s (4×4×4 k-mesh) and 19 s (200 k-points) on 4 vCPUs (AMD EPYC).", "Our DFT code, r²SCAN single point with band energies, 3 runs (8 atoms, 5×5×5 k-mesh): from 12 s (bands at 3 k-points) to 30 s (bands at 97 k-points) on 4 vCPUs (AMD EPYC), summing to 56 s.", "Our DFT code, HSE06 single point (8 atoms, 75 k-points): 43 s on 16 vCPUs (AMD EPYC).", "Our DFT code, r²SCAN DFPT Γ-point phonons, permittivity and Born charges with their ground state (8 atoms, 200 k-points, further k-points of its own for the field's response): 2.8 min on 16 vCPUs (AMD EPYC).", "pydefect, finite-size charge corrections, 12 runs: 2 to 3 s each on 4 vCPUs, summing to 27 s.", "Its runs, timed or not, include those on the perfect crystal, and any on an element, but not those behind its hull of competing phases."]}}